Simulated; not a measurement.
{"formula": "K3La3USe8", "space_group": "R-3m", "property": "magnetic ordering temperature, exchange couplings and magnons", "method": {"name": "r²SCAN linear response, with a classical Monte Carlo", "program": "The DFT code and UppASD 6.0.2", "known_error": "Our tests had too few crystals with such spins to give its error."}, "notes": ["These values belong to the calculated collinear order, which may well not be the real one, and another order would have others.", "The spins are turned slightly, with all the electrons free to relax, and the energy is mapped on E = −Σ J e·e over pairs of unit vectors, so a positive J favours parallel spins.", "The response is on a k-mesh of 32 points, with 312 empty bands and a smearing of 0.05 eV.", "The Curie–Weiss temperature is much rougher than an ordering temperature, and can have the wrong sign where couplings compete.", "With the same couplings, quantum spins S would have mean-field and Curie–Weiss temperatures (S + 1)/S times as large as these classical ones.", "The remaining notes are on the crystal's structure and ground state.", "A partly filled 5f shell has several states in r²SCAN, and a calculation can end in one that is up to 0.1 eV per atom above the lowest, with another gap and another ranking of the magnetic orders.", "The ground state's moments on uranium are the spins alone, without the orbital moments that spin–orbit coupling brings. The real moments on uranium, and their order, may be quite different, or they may vanish.", "r²SCAN puts the filled 5f levels of uranium too high and the empty ones too low, so the real gap may be much wider than r²SCAN's.", "With spin–orbit coupling a gap in r²SCAN+rVV10 is usually too narrow, so it needn't be nearer the real one than the gap without.", "r²SCAN+rVV10 can choose the wrong magnetic order, or give one to a crystal that really has none."], "caution": "Some of these results are doubtful; see the notes after them.", "structure": {"cell": {"a": 8.739, "c": 22.743}, "sites": [["K", "9d", 0.5, 0, 0.5], ["La", "9e", 0.5, 0, 0], ["U", "3a", 0, 0, 0], ["Se", "6c", 0, 0, 0.2614], ["Se", "18h", 0.1588, 0.8412, 0.0685]], "relaxed_in": "r²SCAN+rVV10", "starting_structure": "a calculated one from the Alexandria database"}, "values": {"neel_temperature_K": null}, "ground_state": {"method": "r²SCAN+rVV10", "program": "dft", "energy_above_hull_meV_per_atom": 32, "magnetic_order": "antiferromagnetic", "kind_of_order_is_decided_in_this_method": false}, "notes_on_the_results": {"notes": ["Because of the f moments of U, none of the figures below is given as a value.", "In this calculation it is an insulator. Its spins are U 2.00 μB, with what they induce around them. Spin–orbit coupling is left out, and the functional describes the f moments of U badly, so what follows may be far from the truth.", "The chief couplings in meV, each with the first atom's number of such neighbours and how their spins lie: U–U −0.23 (2 at 8.74 Å, opposed), +0.14 (4 at 8.74 Å, half opposed), −0.01 (6 at 9.11 Å, 33% opposed).", "All of one atom's couplings add up to: U +0.40 meV. In such a sum each counts as positive where it favours this order. The model fades them out between 7 and 14 Å, and each sum is of the faded ones, though the chief couplings are given whole. Pairs that the crystal's symmetry relates have different couplings in this order, which no Heisenberg model on a rigid lattice would give. The couplings are therefore averaged, and then add up to: U −0.05 meV. In the model, parallel spins lie 0.03 meV per spin below this order, with the structure held.", "Cooled in UppASD, the model ends in another collinear order, 0.09 meV per spin below this order. In that state the U–U pairs at 8.74 Å that are opposed in this order have a mean cosine of +1.00, and the U–U pairs at 9.11 Å that are parallel in this order have a mean cosine of −1.00. That is for the averaged couplings. With those that were calculated, a small turn lowers this order's energy markedly, so a canted state or another order may lie lower.", "In a classical Monte Carlo (UppASD) the cooled state orders at 0.43 K, against 0.54 K in mean field. That state isn't the collinear order that was calculated. Couplings from small turns may not hold so far from the calculated order, so they suggest only that turning some spins would lower it. The order's stiffness depends on distant couplings, which fade out of the model between 7 and 14 Å, so the Monte Carlo's figure is rough. The Curie–Weiss temperature is +0.04 K for these classical spins.", "In our tests this response put near neighbours' couplings up to about 4 meV too far in favour of the order that it started from. With couplings as weak as these, that can decide whether the order is stable, and raise its temperature and its magnons' energies and speeds.", "The remaining notes are on the crystal's structure and ground state.", "The ground state's band edges weren't searched for again with spin–orbit coupling, so its gap with that may be too wide."]}, "run_times": {"this_property": ["r²SCAN single point (30 atoms, 18 k-points, spin-polarised, light settings): 37 s on 16 vCPUs (Intel Xeon).", "r²SCAN single point with exchange couplings (30 atoms, 32 k-points, spin-polarised): 31 min on 32 vCPUs (Intel Xeon).", "UppASD, classical Heisenberg Monte Carlo temperature scan with the model's ground state (2 spins and 18 couplings per cell, supercells of some thousands of spins): 22 s on 16 vCPUs (AMD EPYC).", "Together these used 17 vCPU-hours."]}}